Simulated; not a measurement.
{"formula": "PtCu5", "space_group": "C2/m", "property": "electric field gradients and quadrupole couplings", "method": {"name": "r²SCAN", "program": "dft", "known_error": "These runs use's own PAW data, which differ from the ground state's."}, "notes": ["The gradients are for atoms at rest. Vzz is the tensor's principal value of largest size. A coupling is the size of eQVzz/h, for the isotope's tabulated quadrupole moment Q (Stone, IAEA, INDC(NDS)-0833, 2021). A site's number counts its element's sites in the structure's order.", "Spin–orbit coupling is left out, which can move the gradients at and beside Pt. In our tests it moved some heavy elements' by next to nothing, and Bi's in Bi₂Se₃ by over half.", "We haven't compared a gradient at Pt with measurement, so the known error doesn't cover it."], "caution": "Some of these results are doubtful; see the notes after them.", "structure": {"cell": {"a": 8.102, "b": 3.674, "c": 5.164, "beta": 108.05}, "sites": [["Pt", "2a", 0, 0, 0], ["Cu", "2c", 0, 0, 0.5], ["Cu", "4i", 0.3295, 0, 0.6606], ["Cu", "4i", 0.3346, 0, 0.1751]], "relaxed_in": "r²SCAN", "starting_structure": "a calculated one from the Alexandria database"}, "values": {"sites": {"Pt": {"Vzz_1e21_V_per_m2": -4.61, "asymmetry": 0.3, "Vzz_axis": "at 20° to its shortest bond (to Cu)"}, "Cu1": {"Vzz_1e21_V_per_m2": -2.75, "asymmetry": 0.2, "isotope": "63Cu", "quadrupole_coupling_size_MHz": 14.6, "highest_NQR_line_MHz": 7.36}, "Cu2": {"Vzz_1e21_V_per_m2": 2.23, "asymmetry": 0.34, "isotope": "63Cu", "quadrupole_coupling_size_MHz": 11.8, "highest_NQR_line_MHz": 6.04}, "Cu3": {"Vzz_1e21_V_per_m2": 1.57, "asymmetry": 0.7, "isotope": "63Cu", "quadrupole_coupling_size_MHz": 8.34, "highest_NQR_line_MHz": 4.49}}}, "ground_state": {"method": "r²SCAN", "program": "dft", "energy_above_hull_meV_per_atom": 10, "magnetic_order": "none"}, "notes_on_the_results": {"notes": ["By Löwdin's projections in the DFT code, Pt's d orbitals hold 9.29 electrons, and dxy + dx²−y² − (dxz + dyz)/2 − dz² is +0.02, with z along the axis of Vzz. These counts move charge from anions to cations, so they compare only between sites with like neighbours, and to about 0.03 electron. A positive imbalance makes Vzz more positive, but uneven p orbitals, which aren't counted, often outweigh it.", "The gradient at Pt is what is left of large parts that cancel.", "At Cu1, Cu2 and Cu3, a coarser mesh of k-points may change the gradient by up to a quarter, or by 0.04 × 10²¹ V/m² where it is small."]}, "run_times": {"this_property": ["r²SCAN single point with electric field gradients (6 atoms, 6,084 k-points): 76 s on 16 vCPUs (Intel Xeon).", "r²SCAN single point with electric field gradients on a coarser k-mesh as a check (6 atoms, 2,800 k-points): 82 s on 4 vCPUs (Intel Xeon).", "r²SCAN single point (6 atoms, 1,280 k-points): 51 s on 4 vCPUs (AMD EPYC).", "Together these used 29 vCPU-minutes."]}}